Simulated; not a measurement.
{"formula": "ErS2", "space_group": "P4/nmm", "property": "plasma frequency and Fermi velocity", "method": {"name": "r²SCAN", "program": "Our DFT code and BoltzTraP2 26.3.1", "known_error": "In our tests on 28 metals, its plasma frequencies missed the measured ones by 13% in the median and were mostly too high, most of all in the magnets Fe and FeSn, at 1.7 and 2.6 times the measured."}, "notes": ["BoltzTraP2 interpolated the bands from 1092 irreducible k-points. The sums over the Fermi surface are at 300 K, without spin–orbit coupling. The plasma frequency is Drude's, unscreened. All electrons are taken to have one mean free path λ, which isn't calculated. Correlations that make electrons heavier are left out.", "The remaining notes are on the crystal's structure and ground state.", "A real form can lie above another if it is made at high pressure or temperature. DFT can also misrank two forms, as r²SCAN puts rutile above anatase, and hcp Co above bcc.", "Er is calculated as trivalent, with its 4f electrons held in the core, so their moment and levels are left out. Its PAW file is pslibrary's, regenerated with an added f projector that was set by agreement with VASP."], "caution": "The crystal's structure or ground state is in some doubt; see the notes after the results.", "structure": {"origin_choice": 2, "cell": {"a": 3.825, "c": 7.849}, "sites": [["Er", "2c", 0.25, 0.25, 0.2733], ["S", "2a", 0.75, 0.25, 0], ["S", "2c", 0.25, 0.25, 0.6317]], "relaxed_in": "r²SCAN", "starting_structure": "a calculated one from the Materials Project"}, "values": {"plasma_frequency_eV": 5.57, "rms_fermi_velocity_1e5_m_per_s": 13.2, "resistivity_times_mean_free_path_1e-16_ohm_m2": 21.0, "lowest_plasma_frequency_eV": 0.28, "highest_plasma_frequency_eV": 6.82, "resistivity_times_mean_free_path_along_best_axis_1e-16_ohm_m2": 14.0, "resistivity_times_mean_free_path_along_worst_axis_1e-16_ohm_m2": null}, "ground_state": {"method": "r²SCAN", "program": "our DFT code", "energy_above_hull_meV_per_atom": 94, "magnetic_order_without_4f_moments": "none"}, "notes_on_the_results": {"notes": ["The plasma frequency is 6.82 eV in the ab plane and 0.28 along c, with a root mean square of 5.57. On their own k-mesh, these sums have 0.13 states per eV and atom at the Fermi level.", "The resistivity times λ is 14.0 × 10⁻¹⁶ Ω m² in the ab plane and 8300 along c, with a harmonic mean of 21.0. A product of over 999 isn't given as a value, since it is only rough, and the k-mesh's noise can make it far too low.", "The remaining notes are on the crystal's structure and ground state.", "Another structure of this formula, one from OQMD in space group C2/m, lies 86 meV per atom below the crystal."]}, "run_times": {"this_property": ["Our DFT code, r²SCAN single point with band energies, 2 runs (6 atoms, 384 k-points): 11 s (bands at 72 k-points) and 13 s (bands at 175 k-points) on 4 vCPUs (AMD EPYC).", "Our DFT code, r²SCAN single point with band energies, 5 runs (6 atoms, 384 k-points): from 6 s (bands at 405 k-points) to 9 s (bands at 1,092 k-points) on 16 vCPUs (AMD EPYC), summing to 37 s.", "BoltzTraP2, band interpolation and Boltzmann transport, 4 runs (6 atoms, 2 bands): from 7 s (72 irreducible k-points) to 13 s (1,092 irreducible k-points) on 4 vCPUs (AMD EPYC), summing to 34 s.", "Together these used 14 vCPU-minutes."]}}